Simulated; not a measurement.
{"formula": "Ba8As5I", "space_group": "I-4", "property": "effective masses", "method": {"name": "r²SCAN+rVV10 without spin–orbit coupling or phonons, as the bare bands' conductivity masses, averaged over each edge's carriers at 300 K", "program": "The DFT code and BoltzTraP2 26.3.1", "known_error": "In our tests against HSE06 with spin–orbit coupling, r²SCAN's mean masses were 8% off for the electrons of 12 semiconductors and 13% off for the holes of nine, which were mostly too light."}, "notes": ["A carrier's mass is the harmonic mean over directions.", "The distance to the next band is the least at one k-point, among the states within 0.1 eV of the edge.", "Spin–orbit coupling on its heavy atoms can change the masses markedly.", "The remaining notes are on the crystal's structure and ground state.", "The gap in r²SCAN+rVV10 is typically 20 to 30% too narrow, by our tests."], "structure": {"cell": {"a": 10.047, "c": 9.964}, "sites": [["Ba", "8g", 0.0667, 0.3095, 0.9334], ["Ba", "8g", 0.0803, 0.1633, 0.3097], ["As", "2a", 0, 0, 0], ["As", "8g", 0.1328, 0.2454, 0.6228], ["I", "2c", 0, 0.5, 0.25]], "relaxed_in": "r²SCAN+rVV10", "starting_structure": "a calculated one from the Alexandria database"}, "values": {"electron_mass_mₑ": 0.62, "electron_masses_by_direction_mₑ": {"in the ab plane": 1.0, "along c": 0.35}, "electron_density_of_states_mass_mₑ": 0.74, "effective_density_of_conduction_states_at_300_K_per_cm3": 1.6e+19, "conduction_bottom_at": "Γ", "distance_to_the_next_conduction_band_eV": 0.01, "hole_mass_mₑ": 0.92, "hole_masses_by_direction_mₑ": {"in the ab plane": 1.3, "along c": 0.57}, "hole_density_of_states_mass_mₑ": 1.0, "effective_density_of_valence_states_at_300_K_per_cm3": 2.5e+19, "valence_top_at": "Γ", "distance_to_the_next_valence_band_eV": 0.0}, "ground_state": {"method": "r²SCAN+rVV10", "program": "dft", "energy_above_hull_meV_per_atom": 0, "magnetic_order": "none"}, "run_times": {"this_property": ["r²SCAN+rVV10 single point with band energies, 6 runs (14 atoms, 3×3×3 k-mesh): from 12 s (bands at 18 k-points) to 80 s (bands at 320 k-points) on 16 vCPUs (Intel Xeon), summing to 5.2 min.", "BoltzTraP2, band interpolation and Boltzmann transport (14 atoms, 8 bands, 456 irreducible k-points): 12 s on 4 vCPUs (AMD EPYC).", "Together these used 85 vCPU-minutes."]}}